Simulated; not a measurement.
{"formula": "Cs4PbO4", "space_group": "P2_1/c", "property": "band gap", "method": {"name": "HSE06, without phonons or spin–orbit coupling, but for the values that name the coupling", "program": "dft", "known_error": "In our tests on 150 semiconductors to which it gave 1 to 4 eV, HSE06 missed the measured gap by 0.3 eV on average, and was up to about 1 eV too narrow in ionic ones."}, "notes": ["The change that spin–orbit coupling makes to the gap is from HSE06 made self-consistent with it."], "caution": "The crystal's structure or ground state is in some doubt; see the notes after the results.", "values": {"band_gap_eV": 3.38, "gap_type": "direct", "valence_top_at": "Γ", "conduction_bottom_at": "Γ", "least_direct_gap_eV": 3.38, "band_gap_with_spin_orbit_eV": 3.39, "least_direct_gap_with_spin_orbit_eV": 3.39}, "structure": {"cell": {"a": 11.854, "b": 7.273, "c": 11.62, "beta": 111.54}, "sites": [["Cs", "4e", 0.0682, 0.0759, 0.2119], ["Cs", "4e", 0.1568, 0.6155, 0.0713], ["Cs", "4e", 0.3772, 0.6778, 0.8942], ["Cs", "4e", 0.4161, 0.1818, 0.7852], ["Pb", "4e", 0.2376, 0.1188, 0.9879], ["O", "4e", 0.0727, 0.2271, 0.9787], ["O", "4e", 0.2024, 0.5203, 0.3216], ["O", "4e", 0.3239, 0.5447, 0.6438], ["O", "4e", 0.3523, 0.1581, 0.5001]], "relaxed_in": "r²SCAN+rVV10", "starting_structure": "a calculated one from the Materials Project"}, "ground_state": {"method": "r²SCAN+rVV10", "program": "dft", "energy_above_hull_meV_per_atom": 0, "band_gap_eV": 2.41, "band_gap_with_spin_orbit_eV": 2.42, "magnetic_order": "none"}, "notes_on_the_results": {"notes": ["The remaining notes are on the crystal's structure and ground state.", "Only estimates put some other structures of this formula higher, so one may still be lower. They rest partly on a stored DFT result in the DFT code's r²SCAN, shifted by a fit to the scale of the DFT code's r²SCAN+rVV10, and partly on a structure that a learned potential relaxed, and DFT didn't."]}, "run_times": {"this_property": ["HSE06 single point with band energies (36 atoms, 9 k-points, bands at 7 k-points): 33 s on 32 vCPUs (AMD EPYC).", "HSE06 single point (36 atoms, 9 k-points): 20 s on 32 vCPUs (AMD EPYC).", "HSE06+SOC single point (36 atoms, 9 k-points): 2.0 min on 32 vCPUs (AMD EPYC).", "Together these used 94 vCPU-minutes."]}}